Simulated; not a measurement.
{"formula": "InGaF4", "space_group": "C2/c", "property": "orbital make-up of the electronic states", "method": {"name": "r²SCAN+rVV10, with Löwdin's projections of the states", "program": "our DFT code", "known_error": "In our tests on 61 crystals, our DFT code and VASP agreed within 0.05 eV on a centre and 1 point on a share nine times in ten, but another choice of orbitals often changes a share by 10 to 60% of itself, and typically moves a centre by 0.1 eV, or by 0.3 for an early metal's d and 0.7 for a metal's p."}, "notes": ["Our DFT code projects the states on free atoms' orbitals, made orthogonal by Löwdin's method, and our own script averages over energy, so counts and shares are approximate.", "A shell's centre is the mean energy of the middle 80% of its filled states, over all its element's atoms, and its marks are the means around their 10% and 90% points. Its count includes its share of the bonds, so a formally empty shell has one too.", "What a shell has below the lowest energy that is counted, as in the 2s bands of N, O and F, is left out, so its count can be short.", "Energies are from the valence-band top, and states are counted down to −12 eV, or −17 for In 5s and Ga 4s. A shell may have gaps between its marks, so its centre is a mean and needn't be a level. Weight in a distant band can pull a mark far out, and the centre too.", "The shares of the highest filled and the lowest empty state are means over any states that are degenerate with them. Those within 0.3 eV can differ, since a flatter band nearby can outweigh that state.", "The rest of the states lies in shells that aren't named, such as most elements' outer s, or in no orbital, as between the atoms.", "These states are calculated without spin–orbit coupling, which would split In 5p.", "The remaining notes are on the crystal's structure and ground state.", "The gap of a halide in r²SCAN+rVV10 is typically 25 to 35% too narrow, by our tests."], "structure": {"cell": {"a": 6.898, "b": 11.805, "c": 5.873, "beta": 112.34}, "sites": [["In", "4e", 0, 0.1294, 0.25], ["Ga", "4e", 0, 0.496, 0.25], ["F", "8f", 0.0044, 0.3939, 0.5088], ["F", "8f", 0.21, 0.007, 0.6207]], "relaxed_in": "r²SCAN+rVV10", "starting_structure": "a calculated one from the Alexandria database"}, "values": {"filled_shells": {"In 5s": {"electrons_per_atom": 1.8, "centre_eV": -1.27, "lower_mark_eV": -5.8, "upper_mark_eV": -0.2}, "In 5p": {"electrons_per_atom": 0.5, "centre_eV": -3.37, "lower_mark_eV": -6.2, "upper_mark_eV": -0.3}, "Ga 4s": {"electrons_per_atom": 0.4, "centre_eV": -8.28, "lower_mark_eV": -8.7, "upper_mark_eV": -7.1}, "Ga 4p": {"electrons_per_atom": 0.6, "centre_eV": -6.3, "lower_mark_eV": -7.0, "upper_mark_eV": -3.6}, "F 2p": {"electrons_per_atom": 5.5, "centre_eV": -5.02, "lower_mark_eV": -7.1, "upper_mark_eV": -3.9}}, "shares_within_0.3_eV_of_the_valence_band_top_percent": {"In 5s": 73, "F 2p": 16, "In 5p": 10, "Ga 4p": 1, "the rest": 1}, "shares_within_0.3_eV_of_the_conduction_band_bottom_percent": {"In 5p": 54, "Ga 4s": 21, "F 2p": 9, "In 5s": 1, "Ga 4p": 1, "the rest": 14}, "shares_of_the_highest_filled_state_percent": {"In 5s": 76, "F 2p": 15, "In 5p": 8}, "shares_of_the_lowest_empty_state_percent": {"In 5p": 57, "Ga 4s": 20, "F 2p": 8, "the rest": 15}}, "ground_state": {"method": "r²SCAN+rVV10", "program": "our DFT code", "energy_above_hull_meV_per_atom": 62, "magnetic_order": "none"}, "notes_on_the_results": {"notes": ["The remaining notes are on the crystal's structure and ground state.", "Another structure of this formula, one from OQMD in space group C2/c too but with its atoms arranged differently, lies 60 meV per atom below the crystal."]}, "run_times": {"this_property": ["Our DFT code, r²SCAN+rVV10 single point with density of states (12 atoms, 5×5×5 k-mesh, 10×10×10 k-mesh for the density of states): 25 s on 16 vCPUs (AMD EPYC)."]}}